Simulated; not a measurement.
{"formula": "SrLaIr2Ga2", "space_group": "P-3m1", "property": "plasma frequency and Fermi velocity", "method": {"name": "r²SCAN", "program": "The DFT code and BoltzTraP2 26.3.1", "known_error": "In our tests on 28 metals, its plasma frequencies missed the measured ones by 13% in the median and were mostly too high, most of all in the magnets Fe and FeSn, at 1.7 and 2.6 times the measured."}, "notes": ["BoltzTraP2 interpolated the bands from 449 irreducible k-points. The sums over the Fermi surface are at 300 K, without spin–orbit coupling. The plasma frequency is Drude's, unscreened. All electrons are taken to have one mean free path λ, which isn't calculated. Correlations that make electrons heavier are left out."], "values": {"plasma_frequency_eV": 4.22, "rms_fermi_velocity_1e5_m_per_s": 5.02, "resistivity_times_mean_free_path_1e-16_ohm_m2": 15.3, "lowest_plasma_frequency_eV": 2.99, "highest_plasma_frequency_eV": 4.72, "resistivity_times_mean_free_path_along_best_axis_1e-16_ohm_m2": 12.6, "resistivity_times_mean_free_path_along_worst_axis_1e-16_ohm_m2": 26.1}, "structure": {"cell": {"a": 4.285, "c": 8.677}, "sites": [["Sr", "1a", 0, 0, 0], ["La", "1b", 0, 0, 0.5], ["Ir", "2d", "1/3", "2/3", 0.2735], ["Ga", "2d", "1/3", "2/3", 0.7449]], "relaxed_in": "r²SCAN", "starting_structure": "a calculated one from the Alexandria database"}, "ground_state": {"method": "r²SCAN", "program": "dft", "energy_above_hull_meV_per_atom": 20, "magnetic_order": "none"}, "notes_on_the_results": {"notes": ["The plasma frequency is 4.72 eV in the ab plane and 2.99 along c, with a root mean square of 4.22. On their own k-mesh, these sums have 0.62 states per eV and atom at the Fermi level.", "The resistivity times λ is 12.6 × 10⁻¹⁶ Ω m² in the ab plane and 26.1 along c, with a harmonic mean of 15.3."]}, "run_times": {"this_property": ["r²SCAN single point with band energies, 2 runs (6 atoms, 405 k-points): 18 s (bands at 69 k-points) and 21 s (bands at 192 k-points) on 4 vCPUs (AMD EPYC).", "r²SCAN single point with band energies, 3 runs (6 atoms, 405 k-points): from 10 s (bands at 449 k-points) to 11 s (bands at 320 k-points) on 16 vCPUs (AMD EPYC), summing to 31 s.", "BoltzTraP2, band interpolation and Boltzmann transport, 3 runs (6 atoms, 3 bands): from 6 s (69 irreducible k-points) to 8 s (449 irreducible k-points) on 4 vCPUs (AMD EPYC), summing to 21 s.", "Together these used 12 vCPU-minutes."]}}